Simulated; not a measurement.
{"series": "Responses to fields and strains: Hf0.25Zr0.75O2 with 4 X on cation sites and 2 anion vacancies, in a cell of 32 formula units, stress-free", "what_changes": "the element X", "about": "These values are gathered from the members' own records, and the series may have further members that aren't given here. A pair of members is compared in the methods that have both. The methods disagree on it if two put it in opposite orders, each by more than any stated margin, and it's otherwise too close to tell if one is within that margin. Signs are counted likewise. A percentage is null where the mean size is within the margin. Agreement between methods doesn't show that they're right.", "quantities": [{"quantity": "the polar phase's mean static permittivity", "methods_and_checks": ["DFT, for one domain at 0 K, from structures that the learned potential PET-MAD proposed. Each functional has its own relaxations. Against measurements, the static permittivity of stress-free cells in r²SCAN+rVV10 had errors of −31 to +145% (8 values) in HfO2 and its alloys and −11 to +27% (6 values) in ZrO2 and its alloys."], "members": [{"member": "Al", "note": "Its own record lists a doubt. Of two searches for the stress-free polar phase, before any neutral vacancy was added, the less distorted cell was kept, which lay 23% of the way to another phase or variant. The other, at 30%, was 29 meV per formula unit lower in r²SCAN+rVV10.", "r²SCAN+rVV10": 29.2, "PBEsol": 30.0, "LDA": 26.1}, {"member": "Y", "note": "Its own record lists a doubt. Of two searches for the stress-free polar phase, before any neutral vacancy was added, the less distorted cell was kept, which lay 18% of the way to another phase or variant. The other, at 44%, was 23 meV per formula unit lower in r²SCAN+rVV10.", "r²SCAN+rVV10": 25.2, "r²SCAN": 25.6, "PBEsol": 26.5, "LDA": 26.2, "HSE06": 24.5}, {"member": "La", "note": "In every method the polar cell lies 38 to 41% of the way from the pure phase to the tetragonal phase, so its piezoelectric constants can be far from an undistorted one's.", "r²SCAN+rVV10": 28.4, "r²SCAN": 29.4, "PBEsol": 30.1, "LDA": 29.6, "HSE06": 28.4}, {"member": "Gd", "note": "In every method the polar cell lies 38 to 42% of the way from the pure phase to the tetragonal phase, so its piezoelectric constants can be far from an undistorted one's. Of two searches for the stress-free polar phase, before any neutral vacancy was added, the less distorted cell was kept, which lay 38% of the way to another phase or variant. The other, at 43%, was 27 meV per formula unit lower in r²SCAN+rVV10. The polar phase's ions don't respond linearly to fields of ±1 MV/cm in r²SCAN+rVV10, so its linear values may hold only for much smaller ones. The polar phase's ions don't respond linearly to strains of ±0.5% in r²SCAN+rVV10, so its linear values may hold only for much smaller ones.", "r²SCAN+rVV10": 29.3, "r²SCAN": 29.9, "PBEsol": 30.8, "HSE06": 29.2}, {"member": "Ga", "note": "In every method the polar cell lies 26 to 30% of the way from the pure phase to the tetragonal phase, so its piezoelectric constants can be far from an undistorted one's.", "r²SCAN+rVV10": 27.9, "r²SCAN": 27.8, "PBEsol": 29.0, "LDA": 38.2, "HSE06": 26.8}, {"member": "Sc", "note": "In LDA and HSE06 the polar cell lies 25 to 34% of the way from the pure phase to the tetragonal phase, so its piezoelectric constants can be far from an undistorted one's.", "r²SCAN+rVV10": 30.6, "r²SCAN": 28.9, "PBEsol": 31.5, "LDA": 31.7, "HSE06": 27.3}], "agreement": {"margin": 0.3, "all methods": {"on_each_member's_sign": {"agree": 6, "disagree": 0}, "on_each_pair's_order": {"agree": 7, "disagree": 6, "too_close_to_tell": 2}}, "PBEsol against r²SCAN+rVV10": {"on_each_member's_sign": {"agree": 6, "disagree": 0}, "on_each_pair's_order": {"agree": 13, "disagree": 0, "too_close_to_tell": 2}, "mean_difference": 1.22, "mean_absolute_difference_as_percent_of_the_mean_size": 4.3, "mean_absolute_difference_in_changes_between_members_as_percent_of_their_mean_size": 20.3}, "LDA against r²SCAN+rVV10": {"on_each_member's_sign": {"agree": 5, "disagree": 0}, "on_each_pair's_order": {"agree": 5, "disagree": 4, "too_close_to_tell": 1}, "mean_difference": 2.1, "mean_absolute_difference_as_percent_of_the_mean_size": 11.8, "mean_absolute_difference_in_changes_between_members_as_percent_of_their_mean_size": 223.1}, "r²SCAN against r²SCAN+rVV10": {"on_each_member's_sign": {"agree": 5, "disagree": 0}, "on_each_pair's_order": {"agree": 8, "disagree": 2}, "mean_absolute_difference_as_percent_of_the_mean_size": 2.7, "mean_absolute_difference_in_changes_between_members_as_percent_of_their_mean_size": 50.0}, "HSE06 against r²SCAN+rVV10": {"on_each_member's_sign": {"agree": 5, "disagree": 0}, "on_each_pair's_order": {"agree": 8, "disagree": 2}, "mean_difference": -1.04, "mean_absolute_difference_as_percent_of_the_mean_size": 3.7, "mean_absolute_difference_in_changes_between_members_as_percent_of_their_mean_size": 62.3}}}, {"quantity": "the polar phase's e33, in C/m²", "methods_and_checks": ["DFT, for one domain at 0 K, from structures that the learned potential PET-MAD proposed. Each functional has its own relaxations. Signs are for an axis along the polarisation, as counted from the fluorite structure. This quantity wasn't checked against measurements in HfO2 or ZrO2."], "members": [{"member": "Al", "note": "Its own record lists a doubt. Of two searches for the stress-free polar phase, before any neutral vacancy was added, the less distorted cell was kept, which lay 23% of the way to another phase or variant. The other, at 30%, was 29 meV per formula unit lower in r²SCAN+rVV10.", "PBEsol": -3.06, "LDA": -2.07}, {"member": "Y", "note": "Its own record lists a doubt. Of two searches for the stress-free polar phase, before any neutral vacancy was added, the less distorted cell was kept, which lay 18% of the way to another phase or variant. The other, at 44%, was 23 meV per formula unit lower in r²SCAN+rVV10.", "r²SCAN": -0.76, "PBEsol": -0.83, "LDA": -0.8, "HSE06": -0.69}, {"member": "La", "note": "In every method the polar cell lies 38 to 41% of the way from the pure phase to the tetragonal phase, so its piezoelectric constants can be far from an undistorted one's.", "PBEsol": -0.36, "LDA": -0.4, "HSE06": -0.58}, {"member": "Gd", "note": "In every method the polar cell lies 38 to 42% of the way from the pure phase to the tetragonal phase, so its piezoelectric constants can be far from an undistorted one's. Of two searches for the stress-free polar phase, before any neutral vacancy was added, the less distorted cell was kept, which lay 38% of the way to another phase or variant. The other, at 43%, was 27 meV per formula unit lower in r²SCAN+rVV10. The polar phase's ions don't respond linearly to fields of ±1 MV/cm in r²SCAN+rVV10, so its linear values may hold only for much smaller ones. The polar phase's ions don't respond linearly to strains of ±0.5% in r²SCAN+rVV10, so its linear values may hold only for much smaller ones.", "r²SCAN": -0.76, "PBEsol": -0.79, "HSE06": -0.63}, {"member": "Ga", "note": "In every method the polar cell lies 26 to 30% of the way from the pure phase to the tetragonal phase, so its piezoelectric constants can be far from an undistorted one's.", "r²SCAN": -1.35, "PBEsol": -1.46, "LDA": -1.93, "HSE06": -1.37}, {"member": "Sc", "note": "In LDA and HSE06 the polar cell lies 25 to 34% of the way from the pure phase to the tetragonal phase, so its piezoelectric constants can be far from an undistorted one's.", "r²SCAN": -0.43, "PBEsol": -0.27, "LDA": 0.01, "HSE06": -0.37}]}, {"quantity": "the polar phase's d33 with its plane clamped, in pm/V", "methods_and_checks": ["DFT, for one domain at 0 K, from structures that the learned potential PET-MAD proposed. Each functional has its own relaxations. Signs are for an axis along the polarisation, as counted from the fluorite structure. This quantity wasn't checked against measurements in HfO2 or ZrO2."], "members": [{"member": "Al", "note": "Its own record lists a doubt. Of two searches for the stress-free polar phase, before any neutral vacancy was added, the less distorted cell was kept, which lay 23% of the way to another phase or variant. The other, at 30%, was 29 meV per formula unit lower in r²SCAN+rVV10.", "PBEsol": -9.79, "LDA": -5.84}, {"member": "Y", "note": "Its own record lists a doubt. Of two searches for the stress-free polar phase, before any neutral vacancy was added, the less distorted cell was kept, which lay 18% of the way to another phase or variant. The other, at 44%, was 23 meV per formula unit lower in r²SCAN+rVV10.", "r²SCAN": -2.01, "PBEsol": -2.26, "LDA": -2.02, "HSE06": -1.78}, {"member": "La", "note": "In every method the polar cell lies 38 to 41% of the way from the pure phase to the tetragonal phase, so its piezoelectric constants can be far from an undistorted one's.", "r²SCAN": -1.56, "PBEsol": -1.02, "LDA": -1.04, "HSE06": -1.62}, {"member": "Gd", "note": "In every method the polar cell lies 38 to 42% of the way from the pure phase to the tetragonal phase, so its piezoelectric constants can be far from an undistorted one's. Of two searches for the stress-free polar phase, before any neutral vacancy was added, the less distorted cell was kept, which lay 38% of the way to another phase or variant. The other, at 43%, was 27 meV per formula unit lower in r²SCAN+rVV10. The polar phase's softest strain has a modulus of 41 GPa in r²SCAN+rVV10, 27 GPa in r²SCAN, 30 GPa in PBEsol and 21 GPa in HSE06, so the constants d that involve it are uncertain. The polar phase's ions don't respond linearly to fields of ±1 MV/cm in r²SCAN+rVV10, so its linear values may hold only for much smaller ones. The polar phase's ions don't respond linearly to strains of ±0.5% in r²SCAN+rVV10, so its linear values may hold only for much smaller ones.", "r²SCAN": -2.32, "HSE06": -1.79}, {"member": "Ga", "note": "In every method the polar cell lies 26 to 30% of the way from the pure phase to the tetragonal phase, so its piezoelectric constants can be far from an undistorted one's. The polar phase's softest strain has a modulus of 48 GPa in r²SCAN+rVV10, 45 GPa in r²SCAN, 45 GPa in PBEsol, 27 GPa in LDA and 43 GPa in HSE06, so the constants d that involve it are uncertain.", "r²SCAN": -3.7, "PBEsol": -4.0, "LDA": -4.77, "HSE06": -3.75}, {"member": "Sc", "note": "In LDA and HSE06 the polar cell lies 25 to 34% of the way from the pure phase to the tetragonal phase, so its piezoelectric constants can be far from an undistorted one's.", "r²SCAN": -0.98, "PBEsol": -0.45, "LDA": 0.08, "HSE06": -0.83}]}, {"quantity": "the tetragonal phase's mean static permittivity", "methods_and_checks": ["DFT, for one domain at 0 K, from structures that the learned potential PET-MAD proposed. Each functional has its own relaxations. Against measurements, the static permittivity of stress-free cells in r²SCAN+rVV10 had errors of −31 to +145% (8 values) in HfO2 and its alloys and −11 to +27% (6 values) in ZrO2 and its alloys."], "members": [{"member": "Al", "note": "In every method the tetragonal cell has distorted with the cell's own period, and only 38 to 43% of the Hf and Zr that could have eight bonds keep them. That can halve its permittivity.", "r²SCAN+rVV10": 25.5, "r²SCAN": 26.7, "PBEsol": 27.1, "LDA": 25.1, "HSE06": 26.2}, {"member": "Y", "note": "In r²SCAN+rVV10, r²SCAN, PBEsol and HSE06 the tetragonal cell has distorted with the cell's own period, and only 67 to 76% of the Hf and Zr that could have eight bonds keep them. That can halve its permittivity.", "r²SCAN+rVV10": 33.0, "r²SCAN": 34.8, "PBEsol": 35.3, "LDA": 32.6, "HSE06": 34.4}, {"member": "La", "note": "In every method the tetragonal cell has distorted with the cell's own period, and only 43 to 52% of the Hf and Zr that could have eight bonds keep them. That can halve its permittivity.", "r²SCAN+rVV10": 32.5, "r²SCAN": 35.7, "PBEsol": 36.2, "LDA": 32.9, "HSE06": 40.7}, {"member": "Gd", "note": "In r²SCAN+rVV10, r²SCAN, PBEsol and HSE06 the tetragonal cell has distorted with the cell's own period, and only 67 to 76% of the Hf and Zr that could have eight bonds keep them. That can halve its permittivity. The tetragonal phase's atoms moved further after its cell was relaxed, which leaves a stress of 0.4 GPa in LDA.", "r²SCAN+rVV10": 34.2, "r²SCAN": 35.7, "PBEsol": 35.6, "LDA": 35.4, "HSE06": 36.1}, {"member": "Ga", "note": "In every method the tetragonal cell has distorted with the cell's own period, and only 43 to 52% of the Hf and Zr that could have eight bonds keep them. That can halve its permittivity.", "r²SCAN+rVV10": 26.2, "r²SCAN": 27.0, "PBEsol": 27.9, "LDA": 32.7, "HSE06": 26.3}, {"member": "Sc", "r²SCAN+rVV10": 38.9, "r²SCAN": 43.1, "PBEsol": 41.7, "LDA": 34.9, "HSE06": 39.6}], "agreement": {"margin": 0.3, "all methods": {"on_each_member's_sign": {"agree": 6, "disagree": 0}, "on_each_pair's_order": {"agree": 7, "disagree": 4, "too_close_to_tell": 4}}, "r²SCAN against r²SCAN+rVV10": {"on_each_member's_sign": {"agree": 6, "disagree": 0}, "on_each_pair's_order": {"agree": 12, "disagree": 1, "too_close_to_tell": 2}, "mean_difference": 2.12, "mean_absolute_difference_as_percent_of_the_mean_size": 6.7, "mean_absolute_difference_in_changes_between_members_as_percent_of_their_mean_size": 25.5}, "PBEsol against r²SCAN+rVV10": {"on_each_member's_sign": {"agree": 6, "disagree": 0}, "on_each_pair's_order": {"agree": 12, "disagree": 2, "too_close_to_tell": 1}, "mean_difference": 2.25, "mean_absolute_difference_as_percent_of_the_mean_size": 7.1, "mean_absolute_difference_in_changes_between_members_as_percent_of_their_mean_size": 17.2}, "LDA against r²SCAN+rVV10": {"on_each_member's_sign": {"agree": 6, "disagree": 0}, "on_each_pair's_order": {"agree": 11, "disagree": 1, "too_close_to_tell": 3}, "mean_difference": 0.55, "mean_absolute_difference_as_percent_of_the_mean_size": 6.8, "mean_absolute_difference_in_changes_between_members_as_percent_of_their_mean_size": 63.5}, "HSE06 against r²SCAN+rVV10": {"on_each_member's_sign": {"agree": 6, "disagree": 0}, "on_each_pair's_order": {"agree": 11, "disagree": 3, "too_close_to_tell": 1}, "mean_difference": 2.17, "mean_absolute_difference_as_percent_of_the_mean_size": 6.8, "mean_absolute_difference_in_changes_between_members_as_percent_of_their_mean_size": 49.0}}}, {"quantity": "the monoclinic phase's mean static permittivity", "methods_and_checks": ["DFT, for one domain at 0 K, from structures that the learned potential PET-MAD proposed. Each functional has its own relaxations. Against measurements, the static permittivity of stress-free cells in r²SCAN+rVV10 had errors of −31 to +145% (8 values) in HfO2 and its alloys and −11 to +27% (6 values) in ZrO2 and its alloys."], "members": [{"member": "Al", "r²SCAN+rVV10": 18.9, "r²SCAN": 19.6, "PBEsol": 19.7, "LDA": 18.6, "HSE06": 19.0}, {"member": "Y", "r²SCAN+rVV10": 18.7, "r²SCAN": 19.1, "PBEsol": 19.6, "LDA": 18.5, "HSE06": 18.4}, {"member": "La", "r²SCAN+rVV10": 20.3, "r²SCAN": 20.8, "PBEsol": 21.1, "LDA": 19.9, "HSE06": 20.1}, {"member": "Gd", "r²SCAN+rVV10": 19.0, "r²SCAN": 19.5, "PBEsol": 19.9, "LDA": 18.7, "HSE06": 18.8}, {"member": "Ga", "r²SCAN+rVV10": 18.3, "r²SCAN": 18.7, "PBEsol": 19.2, "LDA": 18.2, "HSE06": 18.2}, {"member": "Sc", "r²SCAN+rVV10": 18.4, "r²SCAN": 18.8, "PBEsol": 19.3, "LDA": 18.2, "HSE06": 18.1}], "agreement": {"margin": 0.2, "all methods": {"on_each_member's_sign": {"agree": 6, "disagree": 0}, "on_each_pair's_order": {"agree": 10, "disagree": 0, "too_close_to_tell": 5}}, "r²SCAN against r²SCAN+rVV10": {"on_each_member's_sign": {"agree": 6, "disagree": 0}, "on_each_pair's_order": {"agree": 12, "disagree": 0, "too_close_to_tell": 3}, "mean_difference": 0.483, "mean_absolute_difference_as_percent_of_the_mean_size": 2.6, "mean_absolute_difference_in_changes_between_members_as_percent_of_their_mean_size": 15.8}, "PBEsol against r²SCAN+rVV10": {"on_each_member's_sign": {"agree": 6, "disagree": 0}, "on_each_pair's_order": {"agree": 12, "disagree": 0, "too_close_to_tell": 3}, "mean_difference": 0.867, "mean_absolute_difference_as_percent_of_the_mean_size": 4.6, "mean_absolute_difference_in_changes_between_members_as_percent_of_their_mean_size": 6.7}, "LDA against r²SCAN+rVV10": {"on_each_member's_sign": {"agree": 6, "disagree": 0}, "on_each_pair's_order": {"agree": 11, "disagree": 0, "too_close_to_tell": 4}, "mean_difference": -0.25, "mean_absolute_difference_as_percent_of_the_mean_size": 1.3, "mean_absolute_difference_in_changes_between_members_as_percent_of_their_mean_size": 15.8}, "HSE06 against r²SCAN+rVV10": {"on_each_member's_sign": {"agree": 6, "disagree": 0}, "on_each_pair's_order": {"agree": 11, "disagree": 0, "too_close_to_tell": 4}, "mean_difference": -0.167, "mean_absolute_difference_as_percent_of_the_mean_size": 1.1, "mean_absolute_difference_in_changes_between_members_as_percent_of_their_mean_size": 21.7}}}]}